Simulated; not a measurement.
{"formula": "RbK2Zn2F7", "space_group": "I4/mmm", "property": "spin–orbit splittings at the band edges", "method": {"name": "r²SCAN with spin–orbit coupling", "program": "dft", "known_error": "In our tests on 11 semiconductors with no atom heavier than tellurium, r²SCAN's split-off energies were typically 5% under the measured ones (in Carrier and Wei, arXiv:cond-mat/0403409), while its gaps are usually too narrow, and its spin splittings have had only one test against measurement (Sakano et al., arXiv:1205.3005)."}, "notes": ["The bands, and so the gap, were made self-consistent with spin–orbit coupling, with no atom moved.", "The crystal has an inversion, which with time reversal keeps every level twofold, so no band's spins are split.", "Coordinates of k are in the reciprocal axes of the conventional cell.", "The remaining notes are on the crystal's structure and ground state.", "The gap of a halide in r²SCAN is typically 25 to 35% too narrow, by our tests."], "structure": {"cell": {"a": 4.079, "c": 21.226}, "sites": [["Rb", "2a", 0, 0, 0], ["K", "4e", 0, 0, 0.1851], ["Zn", "4e", 0, 0, 0.4023], ["F", "2b", 0, 0, 0.5], ["F", "4e", 0, 0, 0.308], ["F", "8g", 0, 0.5, 0.0975]], "relaxed_in": "r²SCAN", "starting_structure": "a calculated one, made by putting other elements into a structure from the Materials Project or the Crystallography Open Database and relaxing it with the learned potential PET-OMat"}, "values": {"r²SCAN_gap_without_the_coupling_eV": 4.96, "r²SCAN_gap_with_the_coupling_eV": 4.95, "valence_top_at": "near k = (0.5, 0.5, 0.42)", "conduction_bottom_at": "Γ", "valence_spin_splitting_meV": 0, "valence_spin_splitting_coefficient_α_eV_Å": 0, "conduction_spin_splitting_meV": 0, "conduction_spin_splitting_coefficient_α_eV_Å": 0}, "ground_state": {"method": "r²SCAN", "program": "dft", "energy_above_hull_meV_per_atom": 3, "magnetic_order": "none"}, "notes_on_the_results": {"notes": ["Without the coupling, the valence edge at the zone-boundary point k = (0.5, 0.5, 0) has three levels within 119 meV. With it, the second pair of levels there lies 1.3 meV lower than the first, and the third 119 meV lower. The closest fit to one threefold level has a split-off energy of under 1 meV. That doesn't count as a value, since unrelated levels can fit so small an energy by chance.", "Without the coupling, the conduction edge isn't a threefold level that lies clear of the other bands, so it gets no split-off energy."]}, "run_times": {"this_property": ["r²SCAN+SOC single point with band energies (12 atoms, 64 k-points, with a search for the band edges over many further k-points): 11 s on 16 vCPUs (AMD EPYC)."]}}